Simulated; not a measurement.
{"material": "amorphous SiO₂/largely crystalline HfO₂ with an oxide layer of 75% P and 25% Pr", "family": "dipole layers between amorphous silica and largely crystalline hafnia", "design": {"dopant": "P", "codopant": "Pr", "share": 25}, "added_cations_1e14_per_cm2": {"P": 5.44, "Pr": 1.81}, "method": "Learned potentials made this structure. NEP89 quenched the two films, and PET-MAD relaxed them, and then, with every mass set to 25 u, melted the middle of the stack at 5000 K, held it at 3200 K for 4.5 ps, cooled it to 1400 K in 9 ps and then to 100 K, and relaxed it. r²SCAN in our DFT code at 500 eV (PAW, Γ point, dipole correction) then relaxed it for up to 12 steps, towards 0.12 eV/Å. Atoms tagged 0 stayed where the potentials put them, and those tagged 2 moved as one body. The undoped stacks' and crystalline oxides' values were calculated beforehand in our DFT code, with the same PAW files. A threshold shift is the vacuum step of a blank, which is the same stack with a layer of HfO₂, less this stack's. The learned potential is poor for open 4f shells, so it melted La in place of Pr, and only the DFT relaxation tells the two apart. There Pr is trivalent, with its 4f electrons held in the core, so their levels are left out of the gap. In trials with P alone, no chain of bonds joined the silica to the hafnia in 3 of 16 cells. The shift of such a cell is that of two separate faces with the oxide between them, and not of a bonded gate stack.", "check_against_measurements": "This method missed its check: for six elements, differences between mean shifts were 0.32 V off, where 0.25 was allowed and predicting no change gives 0.44. That supports a large change's direction, and not its size. The other quantities are unchecked. No measured shift was compared for P. No measured shift was compared for Pr.", "limits": "There is no silicon channel, gate metal or fixed charge, and the layer was put at the interface by hand. The potentials have no explicit long-range electrostatics. PET-MAD's energies favour large dipoles more than r²SCAN's do, so it probably exaggerates differences between layers. The slab's free faces can set its gap. The melt's height is fixed by an assumed volume for each oxide, which the added thickness mostly repeats.", "note": "This is one small glass. Its step scatters from glass to glass by 0.6 to 1.2 V, depending on the layer, so only the mean of many is a prediction. A state's shares are as our DFT code divides it among the atoms, and another division would give other shares.", "caution": "Some of these results are doubtful; see the notes after them.", "zero_of_the_shifts": "The blank only adds HfO₂ to HfO₂, which should shift nothing, yet its vacuum step lies 0.26 ± 0.05 V from that of the stack with no layer, for an unknown cause. So the zero of these shifts is unsure by about that much, and those from the blank were mostly more negative than the measured ones.", "threshold_shift_of_all_cells_V": {"mean": -0.481, "standard_error": 0.098, "cells": 127, "mean_from_the_stack_with_no_layer": -0.208}, "r2SCAN": {"vacuum_step_hafnia_less_silica_eV": -0.406, "slab_gap_eV": 4.404, "highest_filled_state_shares": {"O": 0.95, "Si": 0.0, "Hf": 0.05, "P": 0.0, "Pr": 0.0}, "lowest_empty_state_shares": {"O": 0.4, "Si": 0.0, "Hf": 0.54, "P": 0.0, "Pr": 0.04}, "threshold_shift_V": -0.6, "largest_force_left_eV_per_angstrom": 0.096, "dopants": {"P": {"effective_coordination_number": 3.9, "oxygen_bond_angstrom": 1.533, "share_of_its_oxygens_on_Si": 0.18, "share_of_its_oxygens_on_Hf": 0.45}, "Pr": {"effective_coordination_number": 5.05, "oxygen_bond_angstrom": 2.407, "share_of_its_oxygens_on_Si": 0.22, "share_of_its_oxygens_on_Hf": 0.11}}, "Si_O_Si_bridges": 44, "oxygens_on_one_Si": 8, "O_O_bonds": 0}, "structure_from_the_learned_potentials": {"cell_angstrom": [10.5, 10.5, 30.0], "elements": "O Si O Si O O O O O O Si O Si O O O O Si O Si O O O Si O O Si O O O O Si Si Si O O Si O Si O O O O O O O Si Si Si O Si O Si Si O Si O O O O Si O Si Si O O O O O O Si O O Hf O O Hf Hf Hf Hf O Hf O O Hf O Hf Hf Hf Hf O Hf O O O Hf O O Hf Hf O O O O O O O O O O O Hf Hf O O O O O Hf O Hf Hf O Hf Hf O O O Hf O O O O O O O Hf O O O O O O O O P O O O P Pr Pr P P O O O O O P O O O O O P O O O O", "tags": "01110011101001001010010001100110000011100011000111010000011110111111101121121222211212222111122112211222212212121121222121121112222112111112121111111111111111111111111111", "positions_angstrom": [[3.092, 1.121, 7.541], [0.545, 9.458, 10.39], [5.464, 5.786, 9.54], [6.607, 10.231, 10.548], [2.183, 6.984, 5.75], [3.866, 6.94, 7.791], [1.905, 2.087, 9.701], [10.238, 8.127, 9.921], [3.292, 1.661, 12.033], [9.058, 6.115, 8.459], [4.59, 0.711, 12.164], [5.565, 9.463, 7.383], [1.804, 0.98, 8.507], [0.335, 5.536, 10.264], [3.583, 2.873, 5.727], [0.832, 9.074, 6.389], [7.674, 5.563, 11.335], [8.568, 6.41, 6.949], [1.617, 10.067, 9.345], [7.041, 9.083, 7.945], [3.903, 4.361, 8.024], [1.502, 9.035, 11.655], [1.005, 6.893, 8.062], [4.42, 4.039, 6.51], [9.868, 6.897, 6.06], [6.771, 9.455, 12.008], [7.29, 1.582, 13.813], [9.535, 0.22, 5.381], [8.294, 2.97, 8.01], [0.662, 1.848, 12.068], [5.114, 0.384, 10.654], [8.001, 0.454, 5.913], [0.483, 0.132, 6.115], [3.167, 1.306, 5.936], [6.786, 10.088, 5.175], [8.024, 4.979, 6.326], [1.741, 5.419, 11.06], [6.275, 5.518, 14.162], [6.349, 5.006, 10.662], [7.524, 7.674, 7.191], [7.779, 2.079, 5.735], [0.487, 0.898, 7.562], [6.924, 9.007, 9.535], [7.112, 3.066, 14.384], [7.997, 10.326, 7.442], [5.934, 3.531, 6.717], [3.774, 6.914, 6.146], [7.888, 2.542, 9.562], [2.006, 2.354, 11.314], [4.306, 9.761, 12.849], [7.532, 3.424, 6.658], [5.238, 4.891, 11.928], [3.947, 5.738, 8.897], [5.308, 9.598, 5.786], [4.627, 8.132, 5.435], [0.841, 7.464, 6.538], [4.285, 0.281, 5.369], [9.259, 2.641, 10.46], [7.456, 0.998, 9.951], [9.888, 10.499, 10.872], [9.676, 1.474, 11.537], [4.343, 5.45, 5.682], [10.378, 6.667, 9.204], [5.645, 8.832, 13.071], [6.682, 3.498, 10.081], [1.593, 6.434, 12.314], [2.093, 3.944, 11.542], [2.897, 5.943, 10.076], [8.52, 1.554, 12.686], [1.712, 0.873, 5.304], [1.338, 7.93, 12.778], [6.14, 8.877, 14.575], [3.752, 3.161, 22.818], [6.873, 9.725, 16.237], [1.447, 5.728, 17.757], [8.952, 8.408, 24.772], [10.002, 0.22, 16.399], [10.249, 3.156, 24.401], [2.338, 8.409, 23.3], [5.001, 3.157, 24.402], [6.473, 10.157, 23.01], [4.945, 1.322, 18.531], [7.746, 0.582, 15.003], [9.002, 6.656, 22.815], [8.118, 10.187, 19.937], [8.952, 1.41, 24.772], [10.249, 6.656, 24.4], [10.25, 10.156, 24.401], [7.586, 1.407, 23.297], [10.284, 4.624, 18.38], [2.723, 8.43, 21.171], [3.607, 3.326, 20.683], [0.47, 7.165, 15.501], [9.001, 10.156, 22.815], [3.703, 8.41, 24.776], [6.497, 4.058, 19.395], [7.829, 1.379, 21.095], [3.703, 4.913, 24.776], [2.337, 4.91, 23.301], [3.748, 6.652, 20.709], [7.082, 7.776, 17.02], [0.894, 4.907, 24.823], [3.703, 1.41, 24.775], [8.953, 4.908, 24.773], [1.224, 6.659, 23.012], [2.51, 1.586, 21.225], [9.003, 3.157, 22.814], [6.146, 8.406, 24.82], [8.373, 10.44, 17.695], [6.474, 3.156, 23.012], [0.063, 1.67, 15.173], [5.0, 10.156, 24.402], [1.57, 1.276, 19.396], [5.412, 0.342, 16.853], [6.145, 1.406, 24.823], [10.078, 0.796, 20.173], [1.224, 3.157, 23.013], [1.224, 10.159, 23.012], [7.587, 4.907, 23.297], [6.095, 10.433, 19.644], [2.336, 1.408, 23.301], [8.488, 6.622, 20.701], [10.065, 5.775, 20.013], [7.586, 8.407, 23.297], [4.328, 9.67, 20.832], [2.538, 4.966, 21.199], [0.744, 0.66, 17.748], [3.752, 10.158, 22.817], [5.0, 6.656, 24.401], [6.473, 6.656, 23.01], [3.753, 6.66, 22.816], [7.598, 4.858, 21.189], [7.154, 6.127, 18.973], [0.895, 8.407, 24.824], [5.758, 3.15, 17.729], [5.445, 2.5, 20.25], [9.377, 2.624, 20.723], [5.228, 7.97, 20.715], [0.597, 3.138, 19.632], [0.895, 1.406, 24.825], [1.24, 9.508, 15.905], [6.145, 4.906, 24.823], [3.424, 0.033, 19.25], [0.07, 3.981, 14.218], [9.169, 8.922, 15.488], [5.128, 5.806, 13.212], [8.695, 6.633, 14.524], [3.17, 2.531, 18.827], [2.302, 8.156, 14.1], [9.66, 7.716, 14.718], [8.451, 4.638, 13.328], [4.597, 3.753, 15.515], [7.989, 6.995, 17.951], [0.691, 3.117, 15.313], [3.298, 7.045, 18.758], [5.176, 7.288, 12.672], [7.934, 8.57, 21.166], [4.848, 4.99, 20.113], [8.97, 6.0, 17.322], [1.711, 8.156, 15.531], [3.847, 5.425, 13.912], [10.302, 8.168, 13.359], [8.72, 7.967, 18.914], [0.143, 3.576, 16.694], [2.741, 7.508, 16.444], [2.827, 6.284, 17.554], [5.799, 1.354, 13.081], [2.224, 3.081, 15.31], [8.537, 3.486, 19.103], [3.836, 5.344, 16.975]]}, "structure_after_r2SCAN": {"cell_angstrom": [10.5, 10.5, 30.0], "elements": "O Si O Si O O O O O O Si O Si O O O O Si O Si O O O Si O O Si O O O O Si Si Si O O Si O Si O O O O O O O Si Si Si O Si O Si Si O Si O O O O Si O Si Si O O O O O O Si O O Hf O O Hf Hf Hf Hf O Hf O O Hf O Hf Hf Hf Hf O Hf O O O Hf O O Hf Hf O O O O O O O O O O O Hf Hf O O O O O Hf O Hf Hf O Hf Hf O O O Hf O O O O O O O Hf O O O O O O O O P O O O P Pr Pr P P O O O O O P O O O O O P O O O O", "tags": "01110011101001001010010001100110000011100011000111010000011110111111101121121222211212222111122112211222212212121121222121121112222112111112121111111111111111111111111111", "positions_angstrom": [[3.092, 1.121, 7.541], [0.546, 9.477, 10.352], [5.474, 5.785, 9.523], [6.643, 10.265, 10.525], [2.183, 6.984, 5.75], [3.866, 6.94, 7.791], [1.899, 2.099, 9.681], [10.223, 8.149, 9.894], [3.337, 1.713, 11.967], [9.058, 6.115, 8.459], [4.636, 0.774, 12.098], [5.565, 9.463, 7.383], [1.804, 0.98, 8.507], [0.339, 5.547, 10.254], [3.583, 2.873, 5.727], [0.832, 9.074, 6.389], [7.716, 5.627, 11.308], [8.568, 6.41, 6.949], [1.625, 10.058, 9.3], [7.041, 9.083, 7.945], [3.903, 4.361, 8.024], [1.551, 9.058, 11.568], [1.005, 6.893, 8.062], [4.42, 4.039, 6.51], [9.868, 6.897, 6.06], [6.829, 9.532, 11.992], [7.314, 1.725, 13.712], [9.535, 0.22, 5.381], [8.294, 2.97, 8.01], [0.704, 1.861, 12.051], [5.138, 0.392, 10.592], [8.001, 0.454, 5.913], [0.483, 0.132, 6.115], [3.167, 1.306, 5.936], [6.786, 10.088, 5.175], [8.024, 4.979, 6.326], [1.743, 5.446, 11.055], [6.257, 5.636, 14.18], [6.388, 5.051, 10.656], [7.524, 7.674, 7.191], [7.779, 2.079, 5.735], [0.487, 0.898, 7.562], [6.951, 9.023, 9.531], [7.094, 3.192, 14.308], [7.997, 10.326, 7.442], [5.934, 3.531, 6.717], [3.774, 6.914, 6.146], [7.925, 2.57, 9.564], [2.029, 2.386, 11.289], [4.359, 9.851, 12.83], [7.532, 3.424, 6.658], [5.294, 4.971, 11.932], [3.947, 5.738, 8.897], [5.308, 9.598, 5.786], [4.627, 8.132, 5.435], [0.841, 7.464, 6.538], [4.285, 0.281, 5.369], [9.342, 2.66, 10.372], [7.488, 1.032, 9.942], [9.913, 10.534, 10.85], [9.723, 1.53, 11.493], [4.343, 5.45, 5.682], [10.372, 6.678, 9.203], [5.701, 8.931, 13.06], [6.737, 3.535, 10.107], [1.577, 6.473, 12.291], [2.104, 3.972, 11.521], [2.902, 5.964, 10.071], [8.549, 1.714, 12.602], [1.712, 0.873, 5.304], [1.362, 7.986, 12.714], [6.191, 9.017, 14.558], [3.899, 3.475, 22.668], [6.948, 9.961, 16.163], [1.596, 5.871, 17.568], [9.1, 8.721, 24.622], [10.12, 0.423, 16.284], [10.396, 3.47, 24.25], [2.485, 8.722, 23.15], [5.148, 3.47, 24.252], [6.62, 10.47, 22.86], [5.078, 1.606, 18.405], [7.821, 0.734, 14.879], [9.149, 6.97, 22.664], [8.274, 10.496, 19.808], [9.099, 1.723, 24.622], [10.396, 6.97, 24.25], [10.398, 10.469, 24.251], [7.733, 1.72, 23.147], [10.384, 4.88, 18.211], [2.864, 8.741, 21.019], [3.734, 3.631, 20.534], [0.52, 7.346, 15.435], [9.148, 10.469, 22.665], [3.85, 8.723, 24.626], [6.621, 4.347, 19.266], [7.97, 1.707, 20.944], [3.85, 5.227, 24.626], [2.484, 5.224, 23.151], [3.892, 6.952, 20.569], [7.164, 8.023, 16.933], [1.04, 5.221, 24.672], [3.85, 1.724, 24.625], [9.1, 5.222, 24.623], [1.371, 6.972, 22.861], [2.632, 1.892, 21.068], [9.15, 3.471, 22.664], [6.293, 8.72, 24.67], [8.485, 10.691, 17.573], [6.622, 3.47, 22.862], [0.157, 1.864, 15.037], [5.148, 10.47, 24.251], [1.698, 1.567, 19.24], [5.508, 0.648, 16.704], [6.292, 1.72, 24.673], [10.206, 1.096, 20.02], [1.371, 3.471, 22.863], [1.371, 10.472, 22.862], [7.734, 5.22, 23.147], [6.242, 10.74, 19.496], [2.483, 1.722, 23.151], [8.654, 6.912, 20.555], [10.203, 6.033, 19.847], [7.733, 8.721, 23.147], [4.459, 9.972, 20.687], [2.674, 5.273, 21.051], [0.873, 0.881, 17.606], [3.899, 10.472, 22.667], [5.147, 6.97, 24.25], [6.62, 6.97, 22.86], [3.9, 6.973, 22.666], [7.76, 5.142, 21.039], [7.277, 6.404, 18.863], [1.042, 8.721, 24.674], [5.882, 3.429, 17.592], [5.57, 2.796, 20.116], [9.504, 2.943, 20.581], [5.363, 8.28, 20.538], [0.718, 3.414, 19.452], [1.042, 1.72, 24.674], [1.325, 9.696, 15.767], [6.292, 5.219, 24.672], [3.558, 0.331, 19.105], [0.122, 4.15, 14.037], [9.235, 9.11, 15.402], [5.148, 5.924, 13.183], [8.721, 6.807, 14.475], [3.295, 2.831, 18.67], [2.349, 8.267, 13.993], [9.699, 7.882, 14.66], [8.441, 4.8, 13.357], [4.663, 3.945, 15.478], [8.104, 7.253, 17.83], [0.748, 3.325, 15.163], [3.328, 7.3, 18.645], [5.254, 7.391, 12.626], [8.083, 8.873, 21.008], [4.982, 5.292, 19.97], [9.057, 6.248, 17.176], [1.768, 8.328, 15.424], [3.843, 5.581, 13.84], [10.333, 8.28, 13.279], [8.882, 8.218, 18.756], [0.155, 3.806, 16.515], [2.825, 7.71, 16.322], [2.951, 6.502, 17.43], [5.855, 1.455, 12.963], [2.277, 3.312, 15.196], [8.655, 3.768, 18.946], [4.033, 5.621, 16.896]]}, "notes_on_the_results": {"known_limit": "Where our DFT code holds a lanthanide's 4f shell in the core, it uses pslibrary's PAW files with an added f projector. That projector was set by agreement with VASP, so a repeat in VASP isn't wholly independent. "}, "run_times": ["melt and quench of 2 cells with the learned potential PET-MAD, 64 runs (170 atoms): 2,153 to 7,219 s each on 4 vCPUs (AMD EPYC, Intel Xeon).", "r²SCAN relaxation in our DFT code, 128 runs (170 atoms): 154 to 1,458 s each on 16 vCPUs (AMD EPYC, Intel Xeon).", "HSE06 single point in our DFT code, 4 runs (170 atoms): 589 to 889 s each on 16 vCPUs (AMD EPYC, Intel Xeon)."]}